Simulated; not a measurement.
{"material": "amorphous Al₀.₅Si₀.₅O₀.₇N₀.₇ on GaN", "family": "amorphous insulators on GaN and silicon carbide", "design": {"channel": "GaN", "host": "Al", "guest": "Si", "share": 0.5, "nitrogen": 0.5}, "what": "one periodic stack of amorphous Al₀.₅Si₀.₅O₀.₇N₀.₇ and GaN(0001), with two interfaces", "formula": "Al29Ga120H18N165O43Si29", "method": "Quenched from the melt with the learned potential PET-MAD, and partly relaxed in r²SCAN with the channel's inner planes held. The barriers use this stack's line-up, HSE06 edges for the channel, and dielectric-dependent PBE0 edges for the vibrating glass. The channel is two mirrored halves, whose backs are capped with hydrogen and face each other across a gap.", "check_against_measurements": {"summary": "Barriers for holes were compared with 18 photoemission values from three groups, mostly of simple oxides on GaN. A change of insulator within one group's values was 0.63 eV off, against 1.03 eV for predicting no change, but among the metal oxides alone it was hardly better than predicting no change. Barriers for electrons failed the same check (1.6 eV off, no better than no change), and oxynitrides, the interface's own dipole and the other properties are unchecked.", "properties": {"barrier for holes": {"bar": "missed, with an error in a change of 0.63 eV, where 0.5 was allowed and predicting no change gives 1.03", "least_change_taken_as_resolved": "0.65 eV"}}, "failed": {"barrier for electrons": "an error in a change of 1.63 eV, against a bar of 0.50 and 1.60 for predicting no change"}}, "known_limit": "Against 12 measured cases on GaN and SiC, ten of this method's conduction edges were within about 0.8 eV, as often high as low. MgO's was about 3 eV too low, and that of an oxide of Al and Ti 1.5 eV too high. So a change in the barrier for electrons between insulators was no better than predicting none.", "caveats": ["By our own rule, a cell is partly crystallised if its cations' strongest Bragg peak is over half a perfect crystal's. Glassy ones have 0.15 to 0.4 of it, and some lie between.", "The hybrid's gaps of these glasses can miss those of real films by about 2 eV either way. Silica's is 9.9 eV against a measured 8.9 (Afanas'ev and Stesmans, 2000), and MgO's barriers on GaN are 2.3 eV for holes and 0.1 for electrons, against a measured 1.2 and 2.8 (Supardan and colleagues, 2019)."], "against_photoemission": "This very pair wasn't compared. In the check's Al₂O₃ on GaN, the insulator's conduction edge over the channel's valence edge is 0.13 eV above the median of 3 series of measurements (whose values span 0.8 eV), and the barrier for holes is within 0.1 eV of the median of 2 series of measurements (whose values span 0.8 eV). In the check's Al₀.₆₄Ti₀.₃₆O₁.₆₈ on GaN, the insulator's conduction edge over the channel's valence edge is 1.55 eV above one group's measured value, and the barrier for holes is 0.66 eV above one group's measured value. In the check's SiO₂ on GaN, the barrier for holes is within 0.1 eV of the median of 2 series of measurements (whose values span 1.2 eV). In the check's Si₃N₄ on GaN, the barrier for holes is 0.53 eV above one group's measured value. Nitrogen moves the valence edge, and this design may miss by another amount.", "quench_ps": 13.8, "partly_crystallised": false, "strongest_bragg_peak_of_the_cations": 0.192, "barriers_ev": {"electrons": 3.298, "holes": -0.596}, "r2scan_gap_at_one_k_point_ev": 0.164, "largest_force_left_ev_angstrom": 0.022, "structure_from_learned_potential": {"lattice_angstrom": [[9.567, 5.524, 0.0], [-9.567, 5.524, 0.0], [0.0, 0.0, 47.019]], "sites_fractional": [["Ga", 0.9878, 0.491, 0.6], ["Ga", 0.1573, 0.8286, 0.5945], ["Ga", 0.0003, 0.0092, 0.5988], ["Ga", 0.1683, 0.3402, 0.5937], ["Ga", 0.3327, 0.6714, 0.5948], ["Ga", 0.3313, 0.167, 0.5941], ["Ga", 0.4978, 0.5076, 0.5984], ["Ga", 0.6741, 0.8434, 0.5955], ["Ga", 0.4943, 0.0009, 0.5972], ["Ga", 0.6614, 0.3313, 0.5969], ["Ga", 0.8307, 0.6665, 0.5952], ["Ga", 0.8312, 0.1678, 0.5972], ["N", 0.1583, 0.6604, 0.5839], ["N", 0.3269, 0.9962, 0.5827], ["N", 0.1668, 0.1702, 0.5823], ["N", 0.335, 0.5078, 0.582], ["N", 0.5017, 0.8379, 0.5832], ["N", 0.4984, 0.3386, 0.5841], ["N", 0.6662, 0.6708, 0.5832], ["N", 0.837, 0.0066, 0.582], ["N", 0.6611, 0.165, 0.583], ["N", 0.8273, 0.498, 0.5829], ["N", 0.9965, 0.8383, 0.5839], ["N", 0.9981, 0.3349, 0.5833], ["Ga", 0.1647, 0.6644, 0.5416], ["Ga", 0.3332, 0.9993, 0.5409], ["Ga", 0.1658, 0.1662, 0.541], ["Ga", 0.3344, 0.5012, 0.5408], ["Ga", 0.5009, 0.8344, 0.5413], ["Ga", 0.5008, 0.335, 0.5417], ["Ga", 0.6662, 0.6669, 0.5415], ["Ga", 0.8345, 0.0014, 0.5411], ["Ga", 0.6663, 0.1663, 0.5416], ["Ga", 0.8329, 0.4993, 0.5415], ["Ga", 0.9993, 0.8348, 0.5415], ["Ga", 0.9991, 0.3338, 0.5416], ["N", 0.0, 0.5, 0.5279], ["N", 0.1667, 0.8333, 0.5279], ["N", 0.0, 0.0, 0.5279], ["N", 0.1667, 0.3333, 0.5279], ["N", 0.3333, 0.6667, 0.5279], ["N", 0.3333, 0.1667, 0.5279], ["N", 0.5, 0.5, 0.5279], ["N", 0.6667, 0.8333, 0.5279], ["N", 0.5, 0.0, 0.5279], ["N", 0.6667, 0.3333, 0.5279], ["N", 0.8333, 0.6667, 0.5279], ["N", 0.8333, 0.1667, 0.5279], ["Ga", 0.0, 0.5, 0.4863], ["Ga", 0.1667, 0.8333, 0.4863], ["Ga", 0.0, 0.0, 0.4863], ["Ga", 0.1667, 0.3333, 0.4863], ["Ga", 0.3333, 0.6667, 0.4863], ["Ga", 0.3333, 0.1667, 0.4863], ["Ga", 0.5, 0.5, 0.4863], ["Ga", 0.6667, 0.8333, 0.4863], ["Ga", 0.5, 0.0, 0.4863], ["Ga", 0.6667, 0.3333, 0.4863], ["Ga", 0.8333, 0.6667, 0.4863], ["Ga", 0.8333, 0.1667, 0.4863], ["N", 0.1667, 0.6667, 0.4726], ["N", 0.3333, 1.0, 0.4726], ["N", 0.1667, 0.1667, 0.4726], ["N", 0.3333, 0.5, 0.4726], ["N", 0.5, 0.8333, 0.4726], ["N", 0.5, 0.3333, 0.4726], ["N", 0.6667, 0.6667, 0.4726], ["N", 0.8333, 1.0, 0.4726], ["N", 0.6667, 0.1667, 0.4726], ["N", 0.8333, 0.5, 0.4726], ["N", 0.0, 0.8333, 0.4726], ["N", 1.0, 0.3333, 0.4726], ["Ga", 0.1667, 0.6667, 0.431], ["Ga", 0.3333, 1.0, 0.431], ["Ga", 0.1667, 0.1667, 0.431], ["Ga", 0.3333, 0.5, 0.431], ["Ga", 0.5, 0.8333, 0.431], ["Ga", 0.5, 0.3333, 0.431], ["Ga", 0.6667, 0.6667, 0.431], ["Ga", 0.8333, 1.0, 0.431], ["Ga", 0.6667, 0.1667, 0.431], ["Ga", 0.8333, 0.5, 0.431], ["Ga", 0.0, 0.8333, 0.431], ["Ga", 1.0, 0.3333, 0.431], ["N", 0.0, 0.5, 0.4174], ["N", 0.1667, 0.8333, 0.4174], ["N", 0.0, 0.0, 0.4174], ["N", 0.1667, 0.3333, 0.4174], ["N", 0.3333, 0.6667, 0.4174], ["N", 0.3333, 0.1667, 0.4174], ["N", 0.5, 0.5, 0.4174], ["N", 0.6667, 0.8333, 0.4174], ["N", 0.5, 0.0, 0.4174], ["N", 0.6667, 0.3333, 0.4174], ["N", 0.8333, 0.6667, 0.4174], ["N", 0.8333, 0.1667, 0.4174], ["Ga", 0.0, 0.5, 0.3758], ["Ga", 0.1667, 0.8333, 0.3758], ["Ga", 0.0, 0.0, 0.3758], ["Ga", 0.1667, 0.3333, 0.3758], ["Ga", 0.3333, 0.6667, 0.3758], ["Ga", 0.3333, 0.1667, 0.3758], ["Ga", 0.5, 0.5, 0.3758], ["Ga", 0.6667, 0.8333, 0.3758], ["Ga", 0.5, 0.0, 0.3758], ["Ga", 0.6667, 0.3333, 0.3758], ["Ga", 0.8333, 0.6667, 0.3758], ["Ga", 0.8333, 0.1667, 0.3758], ["N", 0.1667, 0.6667, 0.3622], ["N", 0.3333, 1.0, 0.3622], ["N", 0.1667, 0.1667, 0.3622], ["N", 0.3333, 0.5, 0.3622], ["N", 0.5, 0.8333, 0.3622], ["N", 0.5, 0.3333, 0.3622], ["N", 0.6667, 0.6667, 0.3622], ["N", 0.8333, 1.0, 0.3622], ["N", 0.6667, 0.1667, 0.3622], ["N", 0.8333, 0.5, 0.3622], ["N", 0.0, 0.8333, 0.3622], ["N", 1.0, 0.3333, 0.3622], ["H", 0.3333, 1.0, 0.3405], ["H", 0.1667, 0.1667, 0.3405], ["H", 0.3333, 0.5, 0.3405], ["H", 0.5, 0.8333, 0.3405], ["H", 0.6667, 0.6667, 0.3405], ["H", 0.6667, 0.1667, 0.3405], ["H", 0.8333, 0.5, 0.3405], ["H", 0.0, 0.8333, 0.3405], ["H", 1.0, 0.3333, 0.3405], ["Ga", 0.0053, 0.5064, 0.004], ["Ga", 0.1736, 0.8384, 0.0037], ["Ga", 0.008, 0.0059, 0.0019], ["Ga", 0.1765, 0.3383, 0.002], ["Ga", 0.341, 0.6686, 0.0018], ["Ga", 0.3414, 0.1689, 0.9991], ["Ga", 0.5079, 0.5093, 1.0], ["Ga", 0.6777, 0.8417, 0.999], ["Ga", 0.5057, 0.0024, 0.0032], ["Ga", 0.6724, 0.3425, 0.9951], ["Ga", 0.8375, 0.6743, 0.0011], ["Ga", 0.8374, 0.172, 0.0002], ["N", 0.1749, 0.672, 0.0151], ["N", 0.3396, 0.0039, 0.0151], ["N", 0.175, 0.1713, 0.0139], ["N", 0.3384, 0.5035, 0.0152], ["N", 0.5078, 0.8356, 0.0138], ["N", 0.5057, 0.3383, 0.012], ["N", 0.6731, 0.6756, 0.0146], ["N", 0.8418, 0.0077, 0.0141], ["N", 0.6708, 0.175, 0.0126], ["N", 0.8366, 0.5043, 0.0138], ["N", 0.0075, 0.839, 0.0144], ["N", 0.0069, 0.3381, 0.0129], ["Ga", 0.1682, 0.6675, 0.0565], ["Ga", 0.3343, 0.0013, 0.0563], ["Ga", 0.1683, 0.1671, 0.0556], ["Ga", 0.3345, 0.5004, 0.0561], ["Ga", 0.5016, 0.8333, 0.0556], ["Ga", 0.5015, 0.3341, 0.0542], ["Ga", 0.667, 0.6679, 0.0555], ["Ga", 0.8337, 0.0004, 0.0554], ["Ga", 0.6678, 0.1695, 0.0548], ["Ga", 0.8318, 0.4997, 0.0552], ["Ga", 0.0001, 0.8335, 0.056], ["Ga", 0.0008, 0.3331, 0.0555], ["N", 0.0, 0.5, 0.0688], ["N", 0.1667, 0.8333, 0.0688], ["N", 0.0, 0.0, 0.0688], ["N", 0.1667, 0.3333, 0.0688], ["N", 0.3333, 0.6667, 0.0688], ["N", 0.3333, 0.1667, 0.0688], ["N", 0.5, 0.5, 0.0688], ["N", 0.6667, 0.8333, 0.0688], ["N", 0.5, 0.0, 0.0688], ["N", 0.6667, 0.3333, 0.0688], ["N", 0.8333, 0.6667, 0.0688], ["N", 0.8333, 0.1667, 0.0688], ["Ga", 0.0, 0.5, 0.1105], ["Ga", 0.1667, 0.8333, 0.1105], ["Ga", 0.0, 0.0, 0.1105], ["Ga", 0.1667, 0.3333, 0.1105], ["Ga", 0.3333, 0.6667, 0.1105], ["Ga", 0.3333, 0.1667, 0.1105], ["Ga", 0.5, 0.5, 0.1105], ["Ga", 0.6667, 0.8333, 0.1105], ["Ga", 0.5, 0.0, 0.1105], ["Ga", 0.6667, 0.3333, 0.1105], ["Ga", 0.8333, 0.6667, 0.1105], ["Ga", 0.8333, 0.1667, 0.1105], ["N", 0.1667, 0.6667, 0.1241], ["N", 0.3333, 1.0, 0.1241], ["N", 0.1667, 0.1667, 0.1241], ["N", 0.3333, 0.5, 0.1241], ["N", 0.5, 0.8333, 0.1241], ["N", 0.5, 0.3333, 0.1241], ["N", 0.6667, 0.6667, 0.1241], ["N", 0.8333, 1.0, 0.1241], ["N", 0.6667, 0.1667, 0.1241], ["N", 0.8333, 0.5, 0.1241], ["N", 0.0, 0.8333, 0.1241], ["N", 1.0, 0.3333, 0.1241], ["Ga", 0.1667, 0.6667, 0.1657], ["Ga", 0.3333, 1.0, 0.1657], ["Ga", 0.1667, 0.1667, 0.1657], ["Ga", 0.3333, 0.5, 0.1657], ["Ga", 0.5, 0.8333, 0.1657], ["Ga", 0.5, 0.3333, 0.1657], ["Ga", 0.6667, 0.6667, 0.1657], ["Ga", 0.8333, 1.0, 0.1657], ["Ga", 0.6667, 0.1667, 0.1657], ["Ga", 0.8333, 0.5, 0.1657], ["Ga", 0.0, 0.8333, 0.1657], ["Ga", 1.0, 0.3333, 0.1657], ["N", 0.0, 0.5, 0.1793], ["N", 0.1667, 0.8333, 0.1793], ["N", 0.0, 0.0, 0.1793], ["N", 0.1667, 0.3333, 0.1793], ["N", 0.3333, 0.6667, 0.1793], ["N", 0.3333, 0.1667, 0.1793], ["N", 0.5, 0.5, 0.1793], ["N", 0.6667, 0.8333, 0.1793], ["N", 0.5, 0.0, 0.1793], ["N", 0.6667, 0.3333, 0.1793], ["N", 0.8333, 0.6667, 0.1793], ["N", 0.8333, 0.1667, 0.1793], ["Ga", 0.0, 0.5, 0.2209], ["Ga", 0.1667, 0.8333, 0.2209], ["Ga", 0.0, 0.0, 0.2209], ["Ga", 0.1667, 0.3333, 0.2209], ["Ga", 0.3333, 0.6667, 0.2209], ["Ga", 0.3333, 0.1667, 0.2209], ["Ga", 0.5, 0.5, 0.2209], ["Ga", 0.6667, 0.8333, 0.2209], ["Ga", 0.5, 0.0, 0.2209], ["Ga", 0.6667, 0.3333, 0.2209], ["Ga", 0.8333, 0.6667, 0.2209], ["Ga", 0.8333, 0.1667, 0.2209], ["N", 0.1667, 0.6667, 0.2346], ["N", 0.3333, 1.0, 0.2346], ["N", 0.1667, 0.1667, 0.2346], ["N", 0.3333, 0.5, 0.2346], ["N", 0.5, 0.8333, 0.2346], ["N", 0.5, 0.3333, 0.2346], ["N", 0.6667, 0.6667, 0.2346], ["N", 0.8333, 1.0, 0.2346], ["N", 0.6667, 0.1667, 0.2346], ["N", 0.8333, 0.5, 0.2346], ["N", 0.0, 0.8333, 0.2346], ["N", 1.0, 0.3333, 0.2346], ["H", 0.3333, 1.0, 0.2563], ["H", 0.1667, 0.1667, 0.2563], ["H", 0.3333, 0.5, 0.2563], ["H", 0.5, 0.8333, 0.2563], ["H", 0.6667, 0.6667, 0.2563], ["H", 0.6667, 0.1667, 0.2563], ["H", 0.8333, 0.5, 0.2563], ["H", 0.0, 0.8333, 0.2563], ["H", 1.0, 0.3333, 0.2563], ["Al", 0.369, 0.6415, 0.8884], ["N", 0.6688, 0.3656, 0.8274], ["O", 0.2241, 0.3438, 0.9618], ["N", 0.3707, 0.2032, 0.8222], ["Si", 0.6585, 0.9971, 0.7419], ["Si", 0.2913, 0.8225, 0.6493], ["O", 0.1407, 0.1826, 0.9118], ["N", 0.1096, 0.5421, 0.8674], ["Al", 0.3784, 0.9857, 0.7098], ["O", 0.6888, 0.8445, 0.8655], ["Al", 0.1802, 0.1622, 0.9463], ["O", 0.9732, 0.857, 0.7712], ["Al", 0.6623, 0.6102, 0.9404], ["O", 0.9687, 0.9178, 0.8332], ["O", 0.0439, 0.407, 0.7629], ["O", 0.4737, 0.5877, 0.8705], ["Si", 0.6126, 0.5719, 0.7901], ["O", 0.3516, 0.7199, 0.6354], ["O", 0.1366, 0.7826, 0.6364], ["N", 0.8404, 0.6942, 0.9611], ["Al", 0.9601, 0.6363, 0.6527], ["Si", 0.159, 0.7014, 0.883], ["Al", 0.6825, 0.8473, 0.9017], ["Al", 0.4478, 0.4398, 0.8907], ["Si", 0.3403, 0.6922, 0.699], ["O", 0.1893, 0.5791, 0.8015], ["O", 0.9619, 0.6587, 0.6903], ["N", 0.7859, 0.7503, 0.9113], ["O", 0.0218, 0.0129, 0.9616], ["N", 0.6245, 0.4192, 0.7071], ["N", 0.847, 0.5122, 0.908], ["O", 0.4695, 0.967, 0.9635], ["N", 0.0421, 0.6685, 0.7539], ["N", 0.4936, 0.0685, 0.8568], ["N", 0.9302, 0.4668, 0.6391], ["Si", 0.696, 0.8442, 0.6975], ["O", 0.4668, 0.8247, 0.8194], ["O", 0.5043, 0.7335, 0.9146], ["Al", 0.9442, 0.4199, 0.8888], ["O", 0.3645, 0.9748, 0.9159], ["Si", 0.3668, 0.1468, 0.8569], ["O", 0.2552, 0.0692, 0.7719], ["N", 0.2855, 0.806, 0.685], ["N", 0.0326, 0.3485, 0.8247], ["N", 0.796, 0.6326, 0.7964], ["O", 0.2188, 0.357, 0.6321], ["Al", 0.5161, 0.844, 0.9431], ["N", 0.6985, 0.8694, 0.637], ["N", 0.7134, 0.8272, 0.8132], ["Si", 0.3484, 0.4639, 0.6553], ["Si", 0.407, 0.4628, 0.7607], ["Si", 0.4157, 0.9386, 0.8269], ["N", 0.4555, 0.3157, 0.8683], ["O", 0.2759, 0.3837, 0.7819], ["N", 0.7111, 0.3959, 0.9565], ["O", 0.8275, 0.2971, 0.8631], ["N", 0.7825, 0.6207, 0.7411], ["Si", 0.8652, 0.6708, 0.8875], ["O", 0.5812, 0.4606, 0.916], ["Si", 0.0002, 0.1713, 0.8988], ["Si", 0.942, 0.1156, 0.7161], ["N", 0.2982, 0.3111, 0.6764], ["Al", 0.666, 0.2059, 0.8386], ["N", 0.8339, 0.1312, 0.7402], ["N", 0.9628, 0.5762, 0.8257], ["O", 0.0627, 0.2777, 0.7052], ["Si", 0.8525, 0.0366, 0.6508], ["N", 0.8215, 0.1661, 0.6376], ["Si", 0.3428, 0.9922, 0.9485], ["Al", 0.5255, 0.0545, 0.8966], ["Al", 0.4359, 0.3193, 0.7016], ["O", 0.206, 0.8293, 0.961], ["O", 0.6091, 0.9397, 0.7741], ["Al", 0.1522, 0.6006, 0.7634], ["O", 0.2008, 0.9179, 0.7238], ["N", 0.0091, 0.0553, 0.6384], ["O", 0.7642, 0.1109, 0.8287], ["Al", 0.8201, 0.9635, 0.8426], ["Si", 0.6673, 0.4431, 0.7433], ["N", 0.6346, 0.993, 0.916], ["Si", 0.9093, 0.2273, 0.8451], ["Si", 0.3303, 0.0662, 0.8004], ["N", 0.5035, 0.5501, 0.638], ["N", 0.5433, 0.5212, 0.8228], ["O", 0.641, 0.2785, 0.6368], ["O", 0.8284, 0.6682, 0.6357], ["Si", 0.9079, 0.6814, 0.7651], ["O", 0.7691, 0.282, 0.6841], ["N", 0.5534, 0.0398, 0.7237], ["O", 0.9837, 0.3051, 0.9075], ["Si", 0.0732, 0.5219, 0.8302], ["Al", 0.8771, 0.5546, 0.9483], ["Al", 0.4694, 0.15, 0.6529], ["O", 0.832, 0.1796, 0.9612], ["N", 0.5043, 0.5541, 0.9617], ["Si", 0.182, 0.673, 0.9501], ["Al", 0.1897, 0.1876, 0.6478], ["Al", 0.1191, 0.9824, 0.7481], ["O", 0.67, 0.8603, 0.7302], ["N", 0.7698, 0.6277, 0.8572], ["Al", 0.8747, 0.8666, 0.9438], ["N", 0.3195, 0.6499, 0.9594], ["O", 0.881, 0.0314, 0.9197], ["Al", 0.6837, 0.6893, 0.6489], ["Al", 0.1368, 0.3934, 0.7931], ["N", 0.6998, 0.8832, 0.9584], ["O", 0.478, 0.0568, 0.8005], ["N", 0.7182, 0.7151, 0.6861], ["N", 0.5177, 0.6466, 0.7758], ["Si", 0.8006, 0.5404, 0.8286], ["N", 0.9449, 0.1217, 0.865], ["Si", 0.5111, 0.3618, 0.8324], ["N", 0.2948, 0.5351, 0.6824], ["N", 0.831, 0.0119, 0.6872], ["O", 0.6107, 0.2305, 0.9067], ["Al", 0.7789, 0.6096, 0.7031], ["N", 0.3504, 0.3958, 0.7276], ["N", 0.4509, 0.9756, 0.6397], ["O", 0.0288, 0.5605, 0.9639], ["N", 0.4433, 0.1567, 0.691], ["O", 0.3294, 0.7747, 0.8776], ["N", 0.7297, 0.3313, 0.7459], ["N", 0.2482, 0.9163, 0.8236], ["O", 0.5233, 0.8003, 0.6849], ["Al", 0.5319, 0.8572, 0.6487], ["Al", 0.8717, 0.3033, 0.7507], ["N", 0.2583, 0.6661, 0.7302], ["Si", 0.2329, 0.3791, 0.7028], ["N", 0.5426, 0.4294, 0.7676], ["Al", 0.1091, 0.9011, 0.8499], ["Al", 0.8729, 0.8262, 0.8031], ["Al", 0.6294, 0.6727, 0.8473], ["Si", 0.5683, 0.8062, 0.7941], ["Si", 0.7651, 0.0488, 0.9404], ["Si", 0.3458, 0.5046, 0.9482], ["Si", 0.8027, 0.3024, 0.651], ["Al", 0.637, 0.2328, 0.7106], ["O", 0.3278, 0.4784, 0.9133], ["O", 0.1535, 0.6529, 0.9171], ["O", 0.0353, 0.0522, 0.7285], ["N", 0.0457, 0.7645, 0.8797], ["O", 0.3246, 0.1536, 0.6342], ["N", 0.3148, 0.121, 0.9596], ["Al", 0.1234, 0.7309, 0.7174], ["O", 0.2198, 0.0465, 0.8709], ["Si", 0.6722, 0.3772, 0.9209]]}, "structure_after_r2scan": {"lattice_angstrom": [[9.567, 5.524, 0.0], [-9.567, 5.524, 0.0], [0.0, 0.0, 47.019]], "sites_fractional": [["Ga", 0.9848, 0.485, 0.6003], ["Ga", 0.1558, 0.8241, 0.5951], ["Ga", 0.9977, 0.0043, 0.5989], ["Ga", 0.1666, 0.3352, 0.5939], ["Ga", 0.3304, 0.6666, 0.5951], ["Ga", 0.3295, 0.1623, 0.5944], ["Ga", 0.4949, 0.5019, 0.5986], ["Ga", 0.6713, 0.8379, 0.596], ["Ga", 0.4925, 0.9955, 0.5978], ["Ga", 0.6598, 0.3263, 0.5975], ["Ga", 0.8287, 0.6617, 0.5956], ["Ga", 0.8289, 0.1617, 0.5976], ["N", 0.1563, 0.6562, 0.5838], ["N", 0.3256, 0.9917, 0.5828], ["N", 0.1651, 0.1656, 0.5822], ["N", 0.3327, 0.5034, 0.582], ["N", 0.4997, 0.8335, 0.5831], ["N", 0.497, 0.3338, 0.584], ["N", 0.6641, 0.6661, 0.5833], ["N", 0.8343, 0.0012, 0.582], ["N", 0.6597, 0.1607, 0.5831], ["N", 0.8254, 0.4937, 0.583], ["N", 0.9951, 0.8336, 0.5839], ["N", 0.9961, 0.3298, 0.5834], ["Ga", 0.1644, 0.6639, 0.5419], ["Ga", 0.333, 0.9988, 0.5412], ["Ga", 0.1658, 0.1658, 0.5412], ["Ga", 0.3341, 0.5008, 0.541], ["Ga", 0.5008, 0.8342, 0.5416], ["Ga", 0.5007, 0.3345, 0.542], ["Ga", 0.6661, 0.6665, 0.5418], ["Ga", 0.8341, 0.0008, 0.5414], ["Ga", 0.6659, 0.1658, 0.5419], ["Ga", 0.8325, 0.4988, 0.5418], ["Ga", 0.9991, 0.8343, 0.5418], ["Ga", 0.9989, 0.3333, 0.5419], ["N", 0.0, 0.5, 0.5279], ["N", 0.1667, 0.8333, 0.5279], ["N", 0.0, 0.0, 0.5279], ["N", 0.1667, 0.3333, 0.5279], ["N", 0.3333, 0.6667, 0.5279], ["N", 0.3333, 0.1667, 0.5279], ["N", 0.5, 0.5, 0.5279], ["N", 0.6667, 0.8333, 0.5279], ["N", 0.5, 0.0, 0.5279], ["N", 0.6667, 0.3333, 0.5279], ["N", 0.8333, 0.6667, 0.5279], ["N", 0.8333, 0.1667, 0.5279], ["Ga", 0.0, 0.5, 0.4863], ["Ga", 0.1667, 0.8333, 0.4863], ["Ga", 0.0, 0.0, 0.4863], ["Ga", 0.1667, 0.3333, 0.4863], ["Ga", 0.3333, 0.6667, 0.4863], ["Ga", 0.3333, 0.1667, 0.4863], ["Ga", 0.5, 0.5, 0.4863], ["Ga", 0.6667, 0.8333, 0.4863], ["Ga", 0.5, 0.0, 0.4863], ["Ga", 0.6667, 0.3333, 0.4863], ["Ga", 0.8333, 0.6667, 0.4863], ["Ga", 0.8333, 0.1667, 0.4863], ["N", 0.1667, 0.6667, 0.4726], ["N", 0.3333, 1.0, 0.4726], ["N", 0.1667, 0.1667, 0.4726], ["N", 0.3333, 0.5, 0.4726], ["N", 0.5, 0.8333, 0.4726], ["N", 0.5, 0.3333, 0.4726], ["N", 0.6667, 0.6667, 0.4726], ["N", 0.8333, 1.0, 0.4726], ["N", 0.6667, 0.1667, 0.4726], ["N", 0.8333, 0.5, 0.4726], ["N", 0.0, 0.8333, 0.4726], ["N", 1.0, 0.3333, 0.4726], ["Ga", 0.1667, 0.6667, 0.431], ["Ga", 0.3333, 1.0, 0.431], ["Ga", 0.1667, 0.1667, 0.431], ["Ga", 0.3333, 0.5, 0.431], ["Ga", 0.5, 0.8333, 0.431], ["Ga", 0.5, 0.3333, 0.431], ["Ga", 0.6667, 0.6667, 0.431], ["Ga", 0.8333, 1.0, 0.431], ["Ga", 0.6667, 0.1667, 0.431], ["Ga", 0.8333, 0.5, 0.431], ["Ga", 0.0, 0.8333, 0.431], ["Ga", 1.0, 0.3333, 0.431], ["N", 0.0, 0.5, 0.4174], ["N", 0.1667, 0.8333, 0.4174], ["N", 0.0, 0.0, 0.4174], ["N", 0.1667, 0.3333, 0.4174], ["N", 0.3333, 0.6667, 0.4174], ["N", 0.3333, 0.1667, 0.4174], ["N", 0.5, 0.5, 0.4174], ["N", 0.6667, 0.8333, 0.4174], ["N", 0.5, 0.0, 0.4174], ["N", 0.6667, 0.3333, 0.4174], ["N", 0.8333, 0.6667, 0.4174], ["N", 0.8333, 0.1667, 0.4174], ["Ga", 0.0, 0.5, 0.3758], ["Ga", 0.1667, 0.8333, 0.3758], ["Ga", 0.0, 0.0, 0.3758], ["Ga", 0.1667, 0.3333, 0.3758], ["Ga", 0.3333, 0.6667, 0.3758], ["Ga", 0.3333, 0.1667, 0.3758], ["Ga", 0.5, 0.5, 0.3758], ["Ga", 0.6667, 0.8333, 0.3758], ["Ga", 0.5, 0.0, 0.3758], ["Ga", 0.6667, 0.3333, 0.3758], ["Ga", 0.8333, 0.6667, 0.3758], ["Ga", 0.8333, 0.1667, 0.3758], ["N", 0.1667, 0.6667, 0.3622], ["N", 0.3333, 1.0, 0.3622], ["N", 0.1667, 0.1667, 0.3622], ["N", 0.3333, 0.5, 0.3622], ["N", 0.5, 0.8333, 0.3622], ["N", 0.5, 0.3333, 0.3622], ["N", 0.6667, 0.6667, 0.3622], ["N", 0.8333, 1.0, 0.3622], ["N", 0.6667, 0.1667, 0.3622], ["N", 0.8333, 0.5, 0.3622], ["N", 0.0, 0.8333, 0.3622], ["N", 1.0, 0.3333, 0.3622], ["H", 0.3333, 1.0, 0.3405], ["H", 0.1667, 0.1667, 0.3405], ["H", 0.3333, 0.5, 0.3405], ["H", 0.5, 0.8333, 0.3405], ["H", 0.6667, 0.6667, 0.3405], ["H", 0.6667, 0.1667, 0.3405], ["H", 0.8333, 0.5, 0.3405], ["H", 0.0, 0.8333, 0.3405], ["H", 1.0, 0.3333, 0.3405], ["Ga", 0.0036, 0.5042, 0.0026], ["Ga", 0.1713, 0.8357, 0.0027], ["Ga", 0.005, 0.0017, 0.0011], ["Ga", 0.174, 0.3344, 0.0013], ["Ga", 0.3375, 0.6648, 0.0011], ["Ga", 0.3385, 0.1653, 0.9982], ["Ga", 0.5047, 0.5066, 0.9993], ["Ga", 0.6732, 0.8376, 0.9981], ["Ga", 0.5035, 0.9995, 0.0025], ["Ga", 0.6703, 0.3402, 0.995], ["Ga", 0.8352, 0.6722, 1.0], ["Ga", 0.8335, 0.1676, 0.9994], ["N", 0.1721, 0.6693, 0.0146], ["N", 0.3372, 0.0008, 0.0148], ["N", 0.1723, 0.1676, 0.0136], ["N", 0.3354, 0.5004, 0.015], ["N", 0.5042, 0.8322, 0.0137], ["N", 0.5029, 0.3355, 0.0118], ["N", 0.6707, 0.6725, 0.0142], ["N", 0.8388, 0.0041, 0.0137], ["N", 0.6682, 0.1721, 0.0126], ["N", 0.8362, 0.5029, 0.0134], ["N", 0.0056, 0.8358, 0.0141], ["N", 0.0042, 0.3354, 0.0122], ["Ga", 0.1678, 0.6672, 0.056], ["Ga", 0.334, 0.001, 0.0558], ["Ga", 0.1679, 0.1665, 0.0552], ["Ga", 0.3343, 0.5001, 0.0558], ["Ga", 0.5012, 0.8328, 0.0552], ["Ga", 0.5009, 0.3337, 0.0538], ["Ga", 0.6668, 0.6677, 0.055], ["Ga", 0.8334, 1.0, 0.055], ["Ga", 0.6672, 0.169, 0.0545], ["Ga", 0.8321, 0.4999, 0.0548], ["Ga", 0.9999, 0.8332, 0.0556], ["Ga", 0.0004, 0.3329, 0.055], ["N", 0.0, 0.5, 0.0688], ["N", 0.1667, 0.8333, 0.0688], ["N", 0.0, 0.0, 0.0688], ["N", 0.1667, 0.3333, 0.0688], ["N", 0.3333, 0.6667, 0.0688], ["N", 0.3333, 0.1667, 0.0688], ["N", 0.5, 0.5, 0.0688], ["N", 0.6667, 0.8333, 0.0688], ["N", 0.5, 0.0, 0.0688], ["N", 0.6667, 0.3333, 0.0688], ["N", 0.8333, 0.6667, 0.0688], ["N", 0.8333, 0.1667, 0.0688], ["Ga", 0.0, 0.5, 0.1105], ["Ga", 0.1667, 0.8333, 0.1105], ["Ga", 0.0, 0.0, 0.1105], ["Ga", 0.1667, 0.3333, 0.1105], ["Ga", 0.3333, 0.6667, 0.1105], ["Ga", 0.3333, 0.1667, 0.1105], ["Ga", 0.5, 0.5, 0.1105], ["Ga", 0.6667, 0.8333, 0.1105], ["Ga", 0.5, 0.0, 0.1105], ["Ga", 0.6667, 0.3333, 0.1105], ["Ga", 0.8333, 0.6667, 0.1105], ["Ga", 0.8333, 0.1667, 0.1105], ["N", 0.1667, 0.6667, 0.1241], ["N", 0.3333, 1.0, 0.1241], ["N", 0.1667, 0.1667, 0.1241], ["N", 0.3333, 0.5, 0.1241], ["N", 0.5, 0.8333, 0.1241], ["N", 0.5, 0.3333, 0.1241], ["N", 0.6667, 0.6667, 0.1241], ["N", 0.8333, 1.0, 0.1241], ["N", 0.6667, 0.1667, 0.1241], ["N", 0.8333, 0.5, 0.1241], ["N", 0.0, 0.8333, 0.1241], ["N", 1.0, 0.3333, 0.1241], ["Ga", 0.1667, 0.6667, 0.1657], ["Ga", 0.3333, 1.0, 0.1657], ["Ga", 0.1667, 0.1667, 0.1657], ["Ga", 0.3333, 0.5, 0.1657], ["Ga", 0.5, 0.8333, 0.1657], ["Ga", 0.5, 0.3333, 0.1657], ["Ga", 0.6667, 0.6667, 0.1657], ["Ga", 0.8333, 1.0, 0.1657], ["Ga", 0.6667, 0.1667, 0.1657], ["Ga", 0.8333, 0.5, 0.1657], ["Ga", 0.0, 0.8333, 0.1657], ["Ga", 1.0, 0.3333, 0.1657], ["N", 0.0, 0.5, 0.1793], ["N", 0.1667, 0.8333, 0.1793], ["N", 0.0, 0.0, 0.1793], ["N", 0.1667, 0.3333, 0.1793], ["N", 0.3333, 0.6667, 0.1793], ["N", 0.3333, 0.1667, 0.1793], ["N", 0.5, 0.5, 0.1793], ["N", 0.6667, 0.8333, 0.1793], ["N", 0.5, 0.0, 0.1793], ["N", 0.6667, 0.3333, 0.1793], ["N", 0.8333, 0.6667, 0.1793], ["N", 0.8333, 0.1667, 0.1793], ["Ga", 0.0, 0.5, 0.2209], ["Ga", 0.1667, 0.8333, 0.2209], ["Ga", 0.0, 0.0, 0.2209], ["Ga", 0.1667, 0.3333, 0.2209], ["Ga", 0.3333, 0.6667, 0.2209], ["Ga", 0.3333, 0.1667, 0.2209], ["Ga", 0.5, 0.5, 0.2209], ["Ga", 0.6667, 0.8333, 0.2209], ["Ga", 0.5, 0.0, 0.2209], ["Ga", 0.6667, 0.3333, 0.2209], ["Ga", 0.8333, 0.6667, 0.2209], ["Ga", 0.8333, 0.1667, 0.2209], ["N", 0.1667, 0.6667, 0.2346], ["N", 0.3333, 1.0, 0.2346], ["N", 0.1667, 0.1667, 0.2346], ["N", 0.3333, 0.5, 0.2346], ["N", 0.5, 0.8333, 0.2346], ["N", 0.5, 0.3333, 0.2346], ["N", 0.6667, 0.6667, 0.2346], ["N", 0.8333, 1.0, 0.2346], ["N", 0.6667, 0.1667, 0.2346], ["N", 0.8333, 0.5, 0.2346], ["N", 0.0, 0.8333, 0.2346], ["N", 1.0, 0.3333, 0.2346], ["H", 0.3333, 1.0, 0.2563], ["H", 0.1667, 0.1667, 0.2563], ["H", 0.3333, 0.5, 0.2563], ["H", 0.5, 0.8333, 0.2563], ["H", 0.6667, 0.6667, 0.2563], ["H", 0.6667, 0.1667, 0.2563], ["H", 0.8333, 0.5, 0.2563], ["H", 0.0, 0.8333, 0.2563], ["H", 1.0, 0.3333, 0.2563], ["Al", 0.3347, 0.6154, 0.8846], ["N", 0.6552, 0.3414, 0.8263], ["O", 0.2191, 0.3362, 0.9617], ["N", 0.3606, 0.1795, 0.8227], ["Si", 0.6461, 0.9773, 0.7424], ["Si", 0.2868, 0.8111, 0.6495], ["O", 0.1347, 0.1691, 0.9107], ["N", 0.12, 0.533, 0.8693], ["Al", 0.3674, 0.9678, 0.7101], ["O", 0.6702, 0.8247, 0.8641], ["Al", 0.1743, 0.154, 0.9452], ["O", 0.9616, 0.8385, 0.7717], ["Al", 0.6566, 0.6013, 0.9397], ["O", 0.9527, 0.9024, 0.8329], ["O", 0.0318, 0.3872, 0.7635], ["O", 0.4553, 0.571, 0.8697], ["Si", 0.5996, 0.5496, 0.7903], ["O", 0.3474, 0.7097, 0.6351], ["O", 0.1323, 0.7723, 0.6362], ["N", 0.8369, 0.6916, 0.96], ["Al", 0.9539, 0.6249, 0.6535], ["Si", 0.1473, 0.6962, 0.88], ["Al", 0.6531, 0.8231, 0.8996], ["Al", 0.4383, 0.4264, 0.8902], ["Si", 0.329, 0.6751, 0.6993], ["O", 0.1766, 0.5577, 0.8022], ["O", 0.953, 0.6411, 0.6909], ["N", 0.7675, 0.7381, 0.9105], ["O", 0.0181, 0.0042, 0.9613], ["N", 0.6144, 0.4008, 0.7073], ["N", 0.8422, 0.5045, 0.9082], ["O", 0.4656, 0.9624, 0.9632], ["N", 0.0323, 0.6504, 0.7553], ["N", 0.4773, 0.0496, 0.858], ["N", 0.9231, 0.4555, 0.6392], ["Si", 0.6882, 0.8272, 0.6983], ["O", 0.4486, 0.7974, 0.8205], ["O", 0.4684, 0.727, 0.9109], ["Al", 0.9443, 0.408, 0.89], ["O", 0.3638, 0.9627, 0.9155], ["Si", 0.3563, 0.1293, 0.858], ["O", 0.2522, 0.0406, 0.7722], ["N", 0.2811, 0.7918, 0.6847], ["N", 0.0189, 0.3281, 0.8258], ["N", 0.7844, 0.612, 0.7969], ["O", 0.2154, 0.3459, 0.632], ["Al", 0.5033, 0.837, 0.9411], ["N", 0.6935, 0.8585, 0.6372], ["N", 0.699, 0.8091, 0.8126], ["Si", 0.3426, 0.4511, 0.6558], ["Si", 0.3941, 0.4426, 0.7613], ["Si", 0.3823, 0.8916, 0.8348], ["N", 0.4429, 0.2988, 0.8685], ["O", 0.2603, 0.3603, 0.7818], ["N", 0.7093, 0.3944, 0.9568], ["O", 0.8271, 0.2929, 0.8657], ["N", 0.773, 0.6011, 0.7414], ["Si", 0.8496, 0.6549, 0.8867], ["O", 0.5747, 0.4502, 0.9158], ["Si", 0.9915, 0.1578, 0.8985], ["Si", 0.9339, 0.0981, 0.7172], ["N", 0.2921, 0.2981, 0.6765], ["Al", 0.6142, 0.1566, 0.8281], ["N", 0.823, 0.1119, 0.741], ["N", 0.9528, 0.5567, 0.8291], ["O", 0.0531, 0.2592, 0.7051], ["Si", 0.8467, 0.0245, 0.6515], ["N", 0.816, 0.1547, 0.6377], ["Si", 0.3405, 0.9879, 0.9475], ["Al", 0.5272, 0.0517, 0.896], ["Al", 0.4255, 0.3022, 0.7027], ["O", 0.2032, 0.8253, 0.9604], ["O", 0.5874, 0.9151, 0.774], ["Al", 0.1404, 0.5801, 0.7642], ["O", 0.1882, 0.8973, 0.7234], ["N", 0.0038, 0.0457, 0.6383], ["O", 0.7462, 0.0968, 0.8287], ["Al", 0.8036, 0.9479, 0.8419], ["Si", 0.6566, 0.4236, 0.7437], ["N", 0.6306, 0.9813, 0.9146], ["Si", 0.8872, 0.2132, 0.8465], ["Si", 0.3221, 0.0393, 0.8019], ["N", 0.498, 0.5391, 0.6381], ["N", 0.5271, 0.4988, 0.8226], ["O", 0.6352, 0.2677, 0.6368], ["O", 0.8241, 0.6587, 0.6357], ["Si", 0.8964, 0.6624, 0.7658], ["O", 0.7584, 0.2638, 0.6843], ["N", 0.5429, 0.0197, 0.7233], ["O", 0.9834, 0.2945, 0.9092], ["Si", 0.0628, 0.5011, 0.8311], ["Al", 0.8736, 0.5522, 0.9476], ["Al", 0.4637, 0.1386, 0.6536], ["O", 0.818, 0.1663, 0.9608], ["N", 0.4988, 0.5473, 0.9609], ["Si", 0.1822, 0.6715, 0.9482], ["Al", 0.1844, 0.1757, 0.6482], ["Al", 0.1109, 0.9618, 0.7491], ["O", 0.6627, 0.843, 0.7309], ["N", 0.751, 0.6045, 0.8571], ["Al", 0.8665, 0.8625, 0.9417], ["N", 0.3133, 0.6419, 0.9593], ["O", 0.8797, 0.0234, 0.9213], ["Al", 0.6778, 0.6775, 0.6495], ["Al", 0.123, 0.3713, 0.7941], ["N", 0.6861, 0.8715, 0.9577], ["O", 0.4722, 0.0338, 0.8045], ["N", 0.7126, 0.7002, 0.6864], ["N", 0.5029, 0.6237, 0.776], ["Si", 0.7883, 0.5155, 0.8292], ["N", 0.9228, 0.103, 0.8658], ["Si", 0.4994, 0.3414, 0.8325], ["N", 0.2845, 0.5195, 0.6823], ["N", 0.8239, 0.9957, 0.6877], ["O", 0.6042, 0.2193, 0.9094], ["Al", 0.7674, 0.5902, 0.7037], ["N", 0.3403, 0.38, 0.7277], ["N", 0.446, 0.9652, 0.6396], ["O", 0.0281, 0.5589, 0.9618], ["N", 0.431, 0.1389, 0.6914], ["O", 0.3122, 0.7778, 0.8674], ["N", 0.7175, 0.3102, 0.7465], ["N", 0.2312, 0.8914, 0.824], ["O", 0.5162, 0.782, 0.6853], ["Al", 0.5275, 0.8467, 0.6501], ["Al", 0.86, 0.2843, 0.7516], ["N", 0.2444, 0.6462, 0.7303], ["Si", 0.2233, 0.3634, 0.7031], ["N", 0.53, 0.4087, 0.7673], ["Al", 0.094, 0.8887, 0.8491], ["Al", 0.8571, 0.8059, 0.8032], ["Al", 0.6129, 0.6527, 0.8463], ["Si", 0.5504, 0.7831, 0.7944], ["Si", 0.7572, 0.0364, 0.9396], ["Si", 0.3399, 0.4963, 0.9473], ["Si", 0.7962, 0.2901, 0.6516], ["Al", 0.6265, 0.214, 0.7113], ["O", 0.3192, 0.4633, 0.9132], ["O", 0.1763, 0.6695, 0.9146], ["O", 0.029, 0.0358, 0.7294], ["N", 0.0293, 0.7506, 0.8791], ["O", 0.3209, 0.1445, 0.6341], ["N", 0.3119, 0.1162, 0.9587], ["Al", 0.1101, 0.7097, 0.719], ["O", 0.2062, 0.0286, 0.871], ["Si", 0.6682, 0.37, 0.9212]]}, "definitions": "The barrier for holes is the channel's valence edge less the insulator's, and that for electrons is the insulator's conduction edge less the channel's. By our own rule, the glass's valence edge passes over one filled level for every 20 anions, which in oxides usually puts it 0.2 to 0.7 eV under the highest, and with nitrogen can put it further. Its conduction edge passes over up to as many empty levels that are spread over fewer than ten atoms.", "run_times": ["r²SCAN and HSE06 on the channel's crystal (4 atoms): 11 s on 16 vCPUs (Intel Xeon).", "melt, quench and vibrations of the glass with PET-MAD, 6 runs (125 atoms): 3,149 to 3,242 s each on 4 vCPUs (AMD EPYC).", "r²SCAN relaxation of the glass in the DFT code, 6 runs (125 atoms): 119 to 479 s each on 16 vCPUs (AMD EPYC).", "levels of the glass in the DFT code, once with HSE06 and twice with dielectric-dependent PBE0, 6 runs (125 atoms): 176 to 347 s each on 16 vCPUs (AMD EPYC, Intel Xeon).", "melt and quench of the insulator on the channel with PET-MAD, 10 runs (314 atoms): 801 to 1,731 s each on 16 vCPUs (AMD EPYC, Intel Xeon).", "r²SCAN relaxation of the stack in the DFT code, 10 runs (404 atoms): 348 to 858 s each on 16 vCPUs (AMD EPYC)."]}